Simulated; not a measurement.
{"material": "amorphous Zr₅₃Ta₄₇ oxide", "nominal_atomic_percent": {"O": 69.09, "Ta": 14.53, "Zr": 16.38}, "how_its_cells_were_made": "The learned potential PET-MAD-S 1.6 cooled 6 melts of about 97 atoms (starting temperature 4000 to 4300 K) at 88 to 95 K/ps, with its pressure corrected to DFT's, to 45% of their starting temperature, and then to 300 K in a few ps. VASP, in r²SCAN+rVV10 without spin, then relaxed each glass's atoms and volume at 0 K. Springs kept the hot anions from pairing. So fast a quench leaves more disorder than a real glass has, and the composition may really crystallise or unmix.", "cell": "Number 1 of 6. One cell's values scatter about the glass's.", "atoms_in_the_cell": {"O": 67, "Ta": 14, "Zr": 16}, "structure": {"method": "A learned potential's quench, last relaxed in r²SCAN+rVV10 by our DFT code.", "cubic_cell_side_angstrom": 10.85, "positions_angstrom": {"O": [[10.15, 4.99, 3.33], [0.46, 8.23, 9.01], [6.86, 3.83, 8.88], [0.52, 1.73, 8.15], [0.43, 4.0, 9.56], [7.09, 3.57, 4.59], [1.75, 10.44, 9.91], [9.47, 6.22, 0.06], [2.23, 0.47, 2.14], [9.49, 6.56, 5.53], [2.72, 7.42, 3.12], [10.54, 5.87, 7.97], [2.26, 6.78, 7.35], [10.08, 10.67, 6.17], [5.25, 7.29, 8.13], [5.07, 9.8, 3.04], [2.58, 5.27, 9.7], [2.05, 3.89, 7.0], [6.37, 1.48, 9.79], [4.45, 6.92, 1.1], [1.34, 8.81, 1.18], [4.29, 5.27, 5.36], [8.06, 6.04, 8.66], [3.76, 4.05, 1.06], [2.72, 10.72, 4.66], [7.36, 7.05, 3.5], [5.83, 5.8, 10.11], [8.54, 8.57, 10.77], [9.1, 3.22, 7.95], [6.24, 1.57, 2.86], [5.88, 2.46, 6.75], [4.52, 2.26, 4.53], [5.37, 4.84, 2.99], [3.04, 8.04, 10.14], [6.41, 3.58, 0.69], [10.58, 10.39, 3.55], [6.84, 0.06, 7.93], [10.24, 7.59, 2.71], [2.93, 2.53, 9.88], [1.51, 5.72, 4.79], [10.0, 3.75, 5.58], [5.42, 0.02, 5.48], [8.11, 1.54, 6.31], [0.92, 8.34, 5.0], [3.56, 8.62, 6.27], [5.14, 7.48, 4.42], [9.39, 2.13, 2.96], [3.31, 1.51, 6.9], [0.61, 1.79, 4.91], [5.96, 9.43, 10.35], [10.09, 10.61, 0.98], [4.53, 4.47, 7.84], [8.98, 3.23, 0.03], [7.79, 9.19, 2.48], [7.66, 0.49, 0.87], [7.67, 0.07, 4.38], [7.22, 8.65, 5.66], [7.0, 5.45, 6.46], [1.66, 10.26, 6.96], [4.48, 1.04, 1.07], [0.63, 1.8, 0.11], [8.89, 1.07, 9.07], [8.6, 9.07, 8.25], [3.79, 10.26, 8.3], [1.19, 3.25, 2.31], [7.23, 5.91, 1.27], [1.5, 5.79, 1.14]], "Ta": [[6.54, 1.85, 4.83], [10.75, 3.18, 3.62], [10.21, 2.41, 9.74], [0.82, 10.21, 5.04], [3.8, 10.49, 6.37], [1.55, 5.22, 8.2], [2.46, 7.3, 1.28], [5.98, 5.54, 8.13], [7.23, 2.09, 8.14], [10.79, 6.58, 4.2], [5.24, 5.1, 1.2], [6.5, 8.84, 3.93], [1.09, 10.65, 0.83], [6.17, 1.7, 0.86]], "Zr": [[8.86, 0.16, 2.59], [7.67, 10.25, 9.83], [3.92, 3.37, 6.25], [1.91, 3.77, 0.32], [8.09, 10.15, 6.54], [8.57, 7.4, 1.66], [6.23, 5.68, 4.52], [9.53, 7.51, 9.26], [2.21, 8.68, 8.28], [4.06, 0.65, 3.08], [2.42, 1.11, 8.73], [3.13, 6.98, 5.1], [5.0, 7.81, 10.06], [7.96, 4.9, 10.51], [10.21, 1.92, 6.52], [9.06, 5.1, 6.85]]}}, "density": {"method": "The volume that VASP's r²SCAN+rVV10 gave after the learned potential's quench.", "known_error": "It was 4% from the measured density (root mean square) in 45 oxide glasses and dense films.", "g_per_cm3": 6.59}, "thermal_conductivity": {"method": "Calculated by the harmonic theory of Allen and Feldman, in r²SCAN+rVV10 without spin, by our plane-wave PAW DFT code. That relaxed the cell's atoms again at its volume, to 0.003 eV/Å, and found its force constants by perturbation theory, at 500 eV and Γ. They were interpolated to 4×4×4 wavevectors, with the long-ranged forces of the Born charges. A mode's diffusivity sums its couplings to the others by the heat flux, and we gave that sum's delta function a Gaussian's standard deviation of 1.1 meV, which is four spacings of the lower half of the modes. The modes have Bose–Einstein statistics, and the structure is frozen at every temperature. Anharmonicity, the long free paths of sound waves, any electrons' heat and a film's interfaces are left out.", "known_error": "It usually reads low, and it failed its check on films. For about 55 bulk oxide glasses at room temperature, it gave a median 0.8 of the measured value, and 0.65 to 1.1 for eight in ten. About a quarter of those were measured as diffusivities, which we multiplied by our own heat capacities. For 19 oxide and nitride films the median was 0.8 too, but that range was 0.5 to 1.6, and it predicted the changes between one laboratory's films no better than assuming none. In–Zn and In–Ga–Zn oxides read 0.45 to 0.75, and no oxide of Hf or Zr could be checked. Other temperatures are nearly unchecked, and the cold values can be much lower still, as Si₃N₄'s was at 100 K.", "at_300_k_w_per_m_k": 0.803, "along_x_y_and_z_at_300_k_w_per_m_k": [0.737, 0.84, 0.832], "by_temperature_w_per_m_k": {"100 K": 0.411, "150 K": 0.56, "200 K": 0.668, "250 K": 0.746, "300 K": 0.803, "400 K": 0.876, "500 K": 0.918, "600 K": 0.943}}, "dielectric_response": {"method": "Perturbation theory in r²SCAN+rVV10 by our DFT code, on a shifted 2×2×2 mesh, with the ions' part from the harmonic modes at Γ. One soft mode can dominate that part in a cell.", "known_error": "These weren't themselves checked against measurements. In 356 oxide cells both constants were a median 2% above those of a method in VASP, whose static constant erred by about 25% against measured oxides. That one was 1.6 to 1.8 times too high for five of nine films with much La or Zr, and only 0.4 to 0.6 of the four highest measured constants, those of Nb₂O₅, SrTa₂O₆, LaLuO₃ and a bismuth borate.", "electronic_dielectric_constant": 4.43, "static_dielectric_constant": 20.1, "mean_born_charges_e": {"O": -2.49, "Ta": 5.83, "Zr": 5.32}}, "run_times": ["r²SCAN+rVV10 relaxation, perturbation theory with a field and Allen–Feldman sums in our DFT code (97 atoms): 526 s on 16 vCPUs (AMD EPYC)."]}